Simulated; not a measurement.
{"formula": "Bi14MoO24", "space_group": "P1", "property": "surface energy and band edges", "of": {"face": "(0 1 0)", "terminations": ["O (out of BiO2), with O (out of BiO) at 0.47 Å, half a plane of O at 0.97 Å and Mo at 1.20 Å beneath it as cut", "half a plane of O, with Bi (out of BiO) at 0.48 Å, BiO (out of BiO2) at 0.97 Å and O at 1.43 Å beneath it as cut"]}, "method": {"name": "r²SCAN on a slab", "program": "dft"}, "notes": ["The cut isn't flat, but goes round some atoms.", "The cut breaks 2.4 Bi–O (2.55 to 2.58 Å) bonds per nm², besides 13.0 Bi–O (2.72 to 2.97 Å) contacts, for the two new faces together.", "The slab's two sides differ, so its energy and stress are their means, and any pair of numbers is in the order of the terminations.", "The slab is bare and stoichiometric. A learned potential (PET-OMat) chose its cut.", "The values leave out spin–orbit coupling.", "The remaining notes are on the crystal's structure and ground state.", "With spin–orbit coupling a gap in r²SCAN is usually too narrow, so it needn't be nearer the real one than the gap without."], "caution": "Some of these results are doubtful; see the notes after them.", "structure": {"cell": {"a": 8.767, "b": 8.793, "c": 10.585, "alpha": 65.77, "beta": 65.8, "gamma": 89.85}, "sites": [["Bi", "1a", 0, 0, 0], ["Bi", "1a", 0.0249, 0.4947, 0.6617], ["Bi", "1a", 0.1157, 0.9342, 0.3539], ["Bi", "1a", 0.1979, 0.4081, 0.9973], ["Bi", "1a", 0.25, 0.8349, 0.6611], ["Bi", "1a", 0.3368, 0.339, 0.3229], ["Bi", "1a", 0.4061, 0.8055, 0.0034], ["Bi", "1a", 0.5345, 0.7504, 0.318], ["Bi", "1a", 0.5992, 0.2128, -0.0007], ["Bi", "1a", 0.6788, 0.7156, 0.6681], ["Bi", "1a", 0.745, 0.1459, 0.3212], ["Bi", "1a", 0.8145, 0.6225, 0.9784], ["Bi", "1a", 0.9042, 0.0591, 0.6675], ["Bi", "1a", 0.942, 0.5545, 0.3175], ["Mo", "1a", 0.4839, 0.3031, 0.6315], ["O", "1a", 0.0099, 0.8743, 0.8229], ["O", "1a", 0.0727, 0.5807, 0.816], ["O", "1a", 0.0896, 0.399, 0.4183], ["O", "1a", 0.1386, 0.7688, 0.1698], ["O", "1a", 0.1646, 0.0316, 0.5088], ["O", "1a", 0.226, 0.7328, 0.5081], ["O", "1a", 0.2713, 0.209, 0.6973], ["O", "1a", 0.2882, 0.2733, 0.1709], ["O", "1a", 0.3545, 0.6484, 0.9067], ["O", "1a", 0.4717, 0.9462, 0.1619], ["O", "1a", 0.4674, 0.6065, 0.1565], ["O", "1a", 0.4873, 0.4663, 0.6887], ["O", "1a", 0.581, 0.3951, 0.4268], ["O", "1a", 0.5886, 0.9032, 0.4164], ["O", "1a", 0.5984, 0.1497, 0.7002], ["O", "1a", 0.645, 0.2733, 0.1527], ["O", "1a", 0.711, 0.8171, 0.8247], ["O", "1a", 0.769, 0.516, 0.8177], ["O", "1a", 0.7994, 0.7841, 0.1472], ["O", "1a", 0.8468, 0.1549, 0.9057], ["O", "1a", 0.8663, 0.9766, 0.5079], ["O", "1a", 0.9229, 0.6742, 0.5084], ["O", "1a", 0.9603, 0.0917, 0.1755], ["O", "1a", 0.9832, 0.4619, 0.1449]], "relaxed_in": "r²SCAN", "starting_structure": "a calculated one from the Materials Project", "slab": {"atoms": 117, "thickness_A": 23.6, "surface_cell": {"a": 8.77, "b": 10.58, "gamma": 114.2}}}, "values": {"mean_surface_energy_J_per_m2": null, "ionisation_energy_eV": null, "electron_affinity_eV": null}, "ground_state": {"method": "r²SCAN", "program": "dft", "energy_above_hull_meV_per_atom": 0, "magnetic_order": "none"}, "notes_on_the_results": {"notes": ["As cut, the slab has an electric field inside, from a polar cut or from charge that passes between its sides, and it wasn't relaxed. Another termination of this face needn't have one. Such a field tilts a slab's levels, and makes its energy depend on its thickness. So its figures are unreliable, and none is given as a value.", "The remaining notes are on the crystal's structure and ground state.", "The ground state's band edges weren't searched for again with spin–orbit coupling, so its gap with that may be too wide.", "Without spin–orbit coupling, a wide gap in r²SCAN of an oxide of Bi is typically within about 10% of the measured edge of absorption."], "on_the_method": {"known_error": "None applies, since it gives no value."}}, "run_times": {"this_property": ["The learned potential PET-OMat, first guess at the structure, which DFT may not use (39 atoms): 19 s on 4 vCPUs (AMD EPYC).", "The learned potential PET-OMat, screening and relaxations of candidate slabs, 7 runs: from 2.2 min (at most 128 atoms, 1 face) to 11 min (at most 128 atoms, 12 faces) on 16 vCPUs, summing to 30 min.", "r²SCAN single point, 17 runs: from 23 s (39 atoms, 24 k-points) to 12 min (117 atoms, 42 k-points, cell with vacuum) on 16 vCPUs, summing to 51 min.", "r²SCAN single point, 4 runs: from 60 s (39 atoms, 20 k-points) to 6.8 min (117 atoms, 4 k-points, cell with vacuum) on 4 vCPUs (Intel Xeon), summing to 11 min.", "r²SCAN single point (117 atoms, 4 k-points, cell with vacuum): 5 s on one H100 GPU.", "r²SCAN relaxation in a fixed cell (117 atoms, 4 k-points, cell with vacuum, 10 steps): 8 s on one H100 GPU.", "r²SCAN relaxation in a fixed cell (117 atoms, 4 k-points, cell with vacuum, 10 steps): 2.5 min on 16 vCPUs (AMD EPYC).", "r²SCAN relaxation in a fixed cell, 2 runs (156 atoms, 4 k-points, cell with vacuum): 3.0 min (7 steps) and 4.0 min (8 steps) on 16 vCPUs (AMD EPYC).", "r²SCAN single point with band energies, 3 runs: from 15 s (39 atoms, 12 k-points, bands at 1 k-point) to 5.0 min (156 atoms, 4 k-points, bands at 14 k-points, cell with vacuum) on 16 vCPUs, summing to 9.8 min.", "HSE06 single point with band energies (39 atoms, 12 k-points, bands at 5 k-points): 72 s on 32 vCPUs (AMD EPYC).", "HSE06 single point, 2 runs (117 atoms, 2 k-points, cell with vacuum): 2.8 to 3.4 min each on 16 vCPUs (AMD EPYC).", "Together these used 30 vCPU-hours and 13 s of an H100.", "These runs were for 6 cuts of its faces together."]}}